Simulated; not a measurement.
{"material": "BaMg2Ge2", "space_group": "I4/mmm (139)", "method": "Plane-wave PAW DFT in our DFT code, on a perfect, fully ordered crystal, which may really be disordered, or stable only at another pressure or temperature. The main method, r²SCAN, relaxed it at 0 K within its space group, and searched its primitive cell for a lower electronic or magnetic state. Its Fermi surface is in r²SCAN, PBEsol, LAK (the meta-GGA of Lebeda, Aschebrock and Kümmel), HSE06 and r²SCAN with spin–orbit coupling, all from that structure and any moments, with no further search. Spin–orbit coupling is left out unless it's named. The interpolated bands were cut into sheets at a row of energies, for a thermal mean at 295 K, and Chambers's formula was summed over the electrons' semiclassical orbits on them, without magnetic breakdown. Except in any section on phonons, the scattering isn't calculated. Every state is assumed to have either the same mean free path λ or the same relaxation time, whose size then cancels from the weak-field Hall coefficient.", "definitions": "The Hall tensor R is that of E = (R B) × J, and is negative for electrons. Its mean is a third of its trace. The Hall density is 1/|eR|, from that mean, and counts the carriers only for a single round pocket. ρλ is the resistivity times an equal path, and its mean is that of the mean conductivity. The Hall mobility is the size of the mean R over the mean resistivity, so in an anisotropic metal it mixes directions. It's left out where the anisotropy is extreme, or puts it above the mobility for every choice of axes. The ballistic conductance is per area of the named plane. x lies along a, y in the plane of a and b, and z at right angles to both.", "tests": "Our tests, as shares of a Hall tensor's largest component (or of 0.5e-10 m³/C, if that is more), for assumed scattering: in the main method, finer meshes and sheets moved about 4,000 metals' tensors at 0 K by a median 0.3%, about one in 100 by over 10%, and the worst by 56%. Our own sum over the triangles stands in for the orbits where the usual sheets failed, where ρλ differs over tenfold between directions, or where the tensors at 0 and 295 K lie very far apart. In PBEsol, VASP with BoltzTraP2 repeated 131 cells of up to 8 atoms within a median 2.5% for equal paths and 5% for equal times, though a tenth were over about 20% off, and the worst 73%. The finer settings moved the mean transverse magnetoresistance at 100 T nm by a median 0.3% of itself and up to 20%, where it's over 0.001%. HSE06's k-mesh is twice as coarse as the others', and neither it nor the phonons' meshes were tested.", "lab_check": "Our Hall coefficients missed their lab check, which was fixed beforehand for equal paths. In 15 nonmagnetic compounds at room temperature, two of them silicides and none an aluminide, the main method's differed from the measured ones by a median 59%, with one sign wrong, and 5 of 14 elements' signs were wrong too. For equal times the compounds' differed by 57%, with no sign wrong. With the phonons' own scattering they differed by 39%, with no sign wrong, in the 14 that gave a value. Most of the measurements are of films or were read off figures, and three doubtful ones were left out. Other studies of three of our worst misses, which we looked for only afterwards, differ from those used by up to tenfold and lie nearer to ours, so these figures may overstate our errors up to twofold.", "series": ["Crystals in I4/mmm with 1 Ba, 2 Ge and 2 X in the primitive cell: Hall coefficients"], "doubts": ["Some of these results are doubtful; see the notes after them."], "with_the_phonons'_scattering": "Its phonons weren't calculated, so its stability is unchecked too.", "Hall_coefficient_at_295_K_for_assumed_scattering_1e-10_m3_C": {"r²SCAN": {"equal_mean_free_paths": {"field along a": 1.19, "field along c": -4.99, "mean": -0.868}, "equal_relaxation_times": {"field along a": 11.5, "field along c": 12.1, "mean": 11.7}}, "PBEsol": {"equal_mean_free_paths": {"field along a": -9.95, "field along c": 3.9, "mean": -5.33}, "equal_relaxation_times": {"field along a": 1.79, "field along c": 11.7, "mean": 5.11}}, "LAK": {"equal_mean_free_paths": {"field along a": 11.1, "field along c": -6.08, "mean": 5.35}, "equal_relaxation_times": {"field along a": 17.2, "field along c": 14.9, "mean": 16.4}}, "HSE06": {"equal_mean_free_paths": {"field along a": 7.5, "field along c": -11.5, "mean": 1.15}, "equal_relaxation_times": {"field along a": 14.2, "field along c": 10.9, "mean": 13.1}}, "r²SCAN with spin–orbit coupling": {"equal_mean_free_paths": {"field along a": 2.4, "field along c": -2.44, "mean": 0.791}, "equal_relaxation_times": {"field along a": 12.9, "field along c": 14.8, "mean": 13.5}}}, "its_mean_for_equal_paths": {"sign": "The methods disagree on its sign.", "range_across_methods_1e-10_m3_C": 10.7, "as_percent_of_their_mean_size": 400.0, "equal_times_give_the_opposite_sign_in": ["r²SCAN", "PBEsol"]}, "from_that_mean": {"LAK": {"sign": "as of holes", "Hall_density_1e22_per_cm3": 1.17, "Hall_density_per_atom": 0.289, "Hall_mobility_for_each_nm_of_path_cm2_V_s": 0.715}, "HSE06": {"sign": "as of holes", "Hall_density_1e22_per_cm3": 5.41, "Hall_density_per_atom": 1.34, "Hall_mobility_for_each_nm_of_path_cm2_V_s": 0.163}, "r²SCAN with spin–orbit coupling": {"sign": "as of holes", "Hall_density_1e22_per_cm3": 7.89, "Hall_density_per_atom": 1.95, "Hall_mobility_for_each_nm_of_path_cm2_V_s": 0.125}}, "by_band_in_r²SCAN_for_equal_paths": {"about": "The bands near the Fermi level, upwards in energy, but for those with next to no part. Two that a screw axis sticks together on a face of the zone count as one.", "bands": [{"percent_of_the_conductivity": 0.0, "part_of_the_mean_Hall_coefficient_1e-10_m3_C": 0.011}, {"percent_of_the_conductivity": 52.0, "part_of_the_mean_Hall_coefficient_1e-10_m3_C": 33.8}, {"percent_of_the_conductivity": 47.0, "part_of_the_mean_Hall_coefficient_1e-10_m3_C": -32.1}, {"percent_of_the_conductivity": 0.9, "part_of_the_mean_Hall_coefficient_1e-10_m3_C": -2.55}]}, "magnetoresistance": {"about": "The rise of the resistivity in a field, in % and to no finer than 0.001, for equal paths. It depends only on the field times the path. A mean is over fields and currents along x, y and z. These values have no lab check.", "transverse_mean": {"r²SCAN": {"100 T nm": 3.2, "1000 T nm": 110.0}, "PBEsol": {"100 T nm": 2.8, "1000 T nm": 86.0}, "LAK": {"100 T nm": 3.4, "1000 T nm": 130.0}, "HSE06": {"100 T nm": 3.5, "1000 T nm": 130.0}, "r²SCAN with spin–orbit coupling": {"100 T nm": 2.9, "1000 T nm": 110.0}}, "longitudinal_mean": {"r²SCAN": {"100 T nm": 0.88, "1000 T nm": 7.7}, "PBEsol": {"100 T nm": 0.94, "1000 T nm": 12.0}, "LAK": {"100 T nm": 0.9, "1000 T nm": 6.9}, "HSE06": {"100 T nm": 0.88, "1000 T nm": 6.9}, "r²SCAN with spin–orbit coupling": {"100 T nm": 0.86, "1000 T nm": 7.4}}, "in_r²SCAN_at_100_T_nm": {"field along x": {"current along x": 1.0, "current along y": 3.4, "current along z": 2.1}, "field along y": {"current along x": 3.4, "current along y": 1.0, "current along z": 2.1}, "field along z": {"current along x": 3.9, "current along y": 3.9, "current along z": 0.6}}}, "Fermi_surface": {"r²SCAN": {"rho_lambda_1e-16_ohm_m2": {"along a": 63.9, "along c": 60.3, "mean": 62.6}, "mean_speed_1e5_m_s": 4.89, "ballistic_conductance_1e15_S_m2": {"(001)": 0.12, "(100)": 0.113, "(110)": 0.12, "(101)": 0.117, "(111)": 0.121}}, "PBEsol": {"rho_lambda_1e-16_ohm_m2": {"along a": 43.4, "along c": 32.3, "mean": 38.9}, "mean_speed_1e5_m_s": 5.05, "ballistic_conductance_1e15_S_m2": {"(001)": 0.211, "(100)": 0.172, "(110)": 0.182, "(101)": 0.182, "(111)": 0.186}}, "LAK": {"rho_lambda_1e-16_ohm_m2": {"along a": 74.0, "along c": 76.5, "mean": 74.8}, "mean_speed_1e5_m_s": 4.69, "ballistic_conductance_1e15_S_m2": {"(001)": 0.0963, "(100)": 0.097, "(110)": 0.102, "(101)": 0.0991, "(111)": 0.102}}, "HSE06": {"rho_lambda_1e-16_ohm_m2": {"along a": 69.2, "along c": 73.9, "mean": 70.7}, "mean_speed_1e5_m_s": 5.18, "ballistic_conductance_1e15_S_m2": {"(001)": 0.101, "(100)": 0.103, "(110)": 0.109, "(101)": 0.105, "(111)": 0.109}}, "r²SCAN with spin–orbit coupling": {"rho_lambda_1e-16_ohm_m2": {"along a": 65.0, "along c": 60.7, "mean": 63.5}, "mean_speed_1e5_m_s": 4.85, "ballistic_conductance_1e15_S_m2": {"(001)": 0.119, "(100)": 0.112, "(110)": 0.118, "(101)": 0.115, "(111)": 0.119}}}, "at_0_K": {"Hall_coefficient_1e-10_m3_C": {"r²SCAN": {"equal_mean_free_paths": {"field along a": -3.11, "field along c": -8.61, "mean": -4.94}, "equal_relaxation_times": {"field along a": 11.6, "field along c": 14.9, "mean": 12.7}}, "LAK": {"equal_mean_free_paths": {"field along a": 11.6, "field along c": -14.2, "mean": 2.99}, "equal_relaxation_times": {"field along a": 17.9, "field along c": 14.1, "mean": 16.6}}, "HSE06": {"equal_mean_free_paths": {"field along a": 7.32, "field along c": -20.3, "mean": -1.88}, "equal_relaxation_times": {"field along a": 14.8, "field along c": 9.8, "mean": 13.2}}, "r²SCAN with spin–orbit coupling": {"equal_mean_free_paths": {"field along a": -1.7, "field along c": -3.87, "mean": -2.42}, "equal_relaxation_times": {"field along a": 13.3, "field along c": 19.0, "mean": 15.2}}}, "largest_change_of_a_component_with_finer_meshes_and_sheets_in_r²SCAN": {"equal_mean_free_paths": {"1e-10_m3_C": 0.051, "percent_of_the_largest_component": 0.6}, "equal_relaxation_times": {"1e-10_m3_C": 0.034, "percent_of_the_largest_component": 0.2}}}, "second_code": {"method": "VASP 6.6.1's PBEsol bands on the same structure, interpolated by BoltzTraP2 and summed at 295 K by our own code. That interpolation converges slowly where bands cross, so its values on a coarser mesh are given too.", "Hall_coefficient_1e-10_m3_C_from_3570_distinct_k_points": {"equal_mean_free_paths": {"field along a": -10.0, "field along c": 4.69, "mean": -5.13}, "equal_relaxation_times": {"field along a": 1.6, "field along c": 12.0, "mean": 5.08}}, "Hall_coefficient_1e-10_m3_C_from_1560_distinct_k_points": {"equal_mean_free_paths": {"field along a": -10.3, "field along c": 5.42, "mean": -5.03}, "equal_relaxation_times": {"field along a": 1.12, "field along c": 12.7, "mean": 4.96}}, "largest_difference_from_dft's_PBEsol_as_percent_of_its_largest_component": {"equal_mean_free_paths": 7.9, "equal_relaxation_times": 2.5}}, "copper_calculated_likewise": {"Hall_coefficient_at_295_K_1e-10_m3_C": {"with_the_phonons'_scattering": {"r²SCAN": -0.399, "PBEsol": -0.389, "RPBE": -0.477}, "equal_mean_free_paths": {"r²SCAN": -0.357, "PBEsol": -0.358, "LAK": -0.35, "HSE06": -0.375}, "equal_relaxation_times": {"r²SCAN": -0.452, "PBEsol": -0.453, "LAK": -0.444, "HSE06": -0.472}}, "transverse_magnetoresistance_at_100_T_nm_percent": {"r²SCAN": 0.027, "PBEsol": 0.027, "LAK": 0.027, "HSE06": 0.028}}, "structure_in_r²SCAN": {"conventional_cell": {"lengths_A": [4.6642, 4.6642, 11.3683], "angles_deg": [90.0, 90.0, 90.0]}, "primitive_vectors_A": [[-2.3321, 2.3321, 5.6841], [2.3321, -2.3321, 5.6841], [2.3321, 2.3321, -5.6841]], "fractional_sites": [["Ba", 0.0, 0.0, 0.0], ["Mg", 0.75, 0.25, 0.5], ["Mg", 0.25, 0.75, 0.5], ["Ge", 0.3839, 0.3839, 0.0], ["Ge", 0.6161, 0.6161, 0.0]]}, "notes_on_the_results": {"doubts": ["The mean Hall coefficient's sign depends on the scattering: r²SCAN's for equal paths is the opposite of that for equal times, and so may be wrong.", "In r²SCAN its bands' parts of the mean Hall coefficient for equal paths nearly cancel, so unequal scattering could change even its sign."]}, "run_times": ["r²SCAN relaxation of the crystal, with a search for lower electronic states, in our DFT code (5 atoms): 640 s on 32 vCPUs (Intel Xeon).", "r²SCAN Fermi sheets at 295 K, with their orbits in a magnetic field, in our DFT code (5 atoms): 322 s on 16 vCPUs (Intel Xeon).", "r²SCAN Fermi sheets at 0 K, with their orbits in a magnetic field, in our DFT code, 2 runs (5 atoms): 18 to 97 s each on 16 vCPUs (AMD EPYC, Intel Xeon).", "PBEsol Fermi sheets at 295 K, with their orbits in a magnetic field, in our DFT code (5 atoms): 82 s on 16 vCPUs (Intel Xeon).", "LAK Fermi sheets at 295 K, with their orbits in a magnetic field, in our DFT code (5 atoms): 106 s on 16 vCPUs (Intel Xeon).", "LAK Fermi sheets at 0 K, with their orbits in a magnetic field, in our DFT code (5 atoms): 27 s on 16 vCPUs (AMD EPYC).", "HSE06 Fermi sheets at 295 K, with their orbits in a magnetic field, in our DFT code (5 atoms): 86 s on 16 vCPUs (Intel Xeon).", "HSE06 Fermi sheets at 0 K, with their orbits in a magnetic field, in our DFT code (5 atoms): 79 s on 16 vCPUs (Intel Xeon).", "r²SCAN with spin–orbit coupling Fermi sheets at 295 K, with their orbits in a magnetic field, in our DFT code (5 atoms): 82 s on 16 vCPUs (AMD EPYC).", "r²SCAN with spin–orbit coupling Fermi sheets at 0 K, with their orbits in a magnetic field, in our DFT code (5 atoms): 67 s on 16 vCPUs (Intel Xeon)."]}